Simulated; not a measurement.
{"formula": "Sc4PtGe3", "space_group": "Pmm2", "property": "plasma frequency and Fermi velocity", "method": {"name": "r²SCAN", "program": "The DFT code and BoltzTraP2 26.3.1", "known_error": "In our tests on 28 metals, its plasma frequencies missed the measured ones by 13% in the median and were mostly too high, most of all in the magnets Fe and FeSn, at 1.7 and 2.6 times the measured."}, "notes": ["BoltzTraP2 interpolated the bands from 603 irreducible k-points. The sums over the Fermi surface are at 300 K, without spin–orbit coupling. The plasma frequency is Drude's, unscreened. All electrons are taken to have one mean free path λ, which isn't calculated. Correlations that make electrons heavier are left out."], "values": {"plasma_frequency_eV": 3.0, "rms_fermi_velocity_1e5_m_per_s": 3.33, "resistivity_times_mean_free_path_1e-16_ohm_m2": 20.6, "lowest_plasma_frequency_eV": 1.88, "highest_plasma_frequency_eV": 3.71, "resistivity_times_mean_free_path_along_best_axis_1e-16_ohm_m2": 15.6, "resistivity_times_mean_free_path_along_worst_axis_1e-16_ohm_m2": 42.7}, "structure": {"cell": {"a": 3.901, "b": 3.867, "c": 10.163}, "sites": [["Sc", "1a", 0, 0, 0], ["Sc", "1b", 0, 0.5, 0.2809], ["Sc", "1c", 0.5, 0, 0.5086], ["Sc", "1d", 0.5, 0.5, 0.7811], ["Pt", "1a", 0, 0, 0.7323], ["Ge", "1b", 0, 0.5, 0.5535], ["Ge", "1c", 0.5, 0, 0.233], ["Ge", "1d", 0.5, 0.5, 0.0598]], "relaxed_in": "r²SCAN", "starting_structure": "a calculated one from the Alexandria database"}, "ground_state": {"method": "r²SCAN", "program": "dft", "energy_above_hull_meV_per_atom": 37, "magnetic_order": "none"}, "notes_on_the_results": {"notes": ["The plasma frequency is 3.71 eV along b, 3.11 along a and 1.88 along c, with a root mean square of 3.00. On their own k-mesh, these sums have 0.59 states per eV and atom at the Fermi level.", "The resistivity times λ is 15.6 × 10⁻¹⁶ Ω m² along b, 17.3 along a and 42.7 along c, with a harmonic mean of 20.6."]}, "run_times": {"this_property": ["r²SCAN single point with band energies (8 atoms, 288 k-points, bands at 100 k-points): 31 s on 4 vCPUs (AMD EPYC).", "r²SCAN single point with band energies, 4 runs (8 atoms, 288 k-points): from 12 s (bands at 245 k-points) to 21 s (bands at 603 k-points) on 16 vCPUs (AMD EPYC), summing to 66 s.", "BoltzTraP2, band interpolation and Boltzmann transport, 3 runs (8 atoms): from 3 s (5 bands, 100 irreducible k-points) to 4 s (6 bands, 603 irreducible k-points) on 4 vCPUs (AMD EPYC), summing to 11 s.", "Together these used 20 vCPU-minutes."]}}